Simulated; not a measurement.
{"formula": "SiB6", "space_group": "Pm-3m", "property": "the elastic constants, and the bulk, shear and Young's moduli", "method": {"name": "small strains, starting from the crystal as relaxed in r²SCAN+D3", "program": "our DFT code", "run_in": "r²SCAN+D3", "as_run": ["Our DFT code strained the relaxed crystal, in r²SCAN+D3."], "by_quantity": ["elastic constant C₁₁, elastic constant C₁₂, elastic constant C₁₃, elastic constant C₃₃, elastic constant C₄₄, elastic constant C₆₆: r²SCAN+D3; from a calculation that gave no moduli"], "in_general": "The cell is strained slightly along each independent direction, its atoms are relaxed, and the elastic constants are read from the stresses, in the ground state's own method and magnetic order. The moduli are Hill's means for a dense polycrystal at 0 K. They say how a perfect crystal gives at first, and nothing of when it yields or breaks. Our DFT code, VASP or ABINIT gives the forces and stresses, and our own scripts fit the constants to them. Outside our DFT code they also relax the atoms, and they correct VASP's stress for its cutoff."}, "notes": ["Our DFT code strained the relaxed crystal, in r²SCAN+D3."], "caution": "Some of these results are doubtful; see the notes after them.", "values": {"bulk_modulus_in_GPa": null, "shear_modulus_in_GPa": null, "Young's_modulus_in_GPa": null}, "structure": {"cell": {"a": 4.115}, "sites": [["Si", "1a", 0, 0, 0], ["B", "6f", 0.2002, 0.5, 0.5]], "relaxed_in": "r²SCAN+D3", "starting_structure": "a calculated one from the Materials Project"}, "notes_on_the_results": {"notes": ["Elastic constants in GPa (atoms relaxed under strains of about 1%): C₁₁ = 427, C₁₂ = 23.3, C₄₄ = −13.8.", "The crystal is mechanically unstable, and has no moduli: the strain ε₆ lowers its energy."], "on_the_method": {"caveats": ["The crystal is mechanically unstable, and has no moduli: the strain ε₆ lowers its energy.", "D3's coefficients change steeply with this crystal's size, which may have given it a false cell, energy, modulus or magnetic order.", "This cubic structure comes from an early report, and calculations find it mechanically unstable. Real SiB₆ is a far larger, disordered orthorhombic crystal."]}}, "run_times": {"this_calculation": ["Our DFT code, r²SCAN+D3 relaxation in a fixed cell for the elastic constants, 2 runs (7 atoms, 17×17×17 k-mesh, 5 steps): 39 to 41 s each on 16 vCPUs (Intel Xeon)."]}}